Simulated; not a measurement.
{"material": "amorphous Ga₅₉Sn₄₁ oxide", "family": "amorphous oxide semiconductors", "design": {"base": "Ga", "second": "Sn", "second_percent": 41, "third": null, "third_percent": 0, "fourth": null, "fourth_percent": 0}, "nominal_atomic_percent": {"Ga": 21.81, "O": 63.03, "Sn": 15.16}, "method": "The learned potential PET-MAD-S 1.6 cooled 6 melts of about 100 atoms (starting temperature 3300 to 3600 K) at 73 to 78 K/ps, with its pressure corrected to DFT's, to 45% of their starting temperature, and then to 300 K in a few ps. r²SCAN+rVV10 then relaxed each glass's atoms and volume at 0 K. Springs kept the hot anions from pairing. So fast a quench leaves more disorder than a real glass has, and the composition may really crystallise or unmix. VASP then calculated the cells in r²SCAN+rVV10 at one k-point, without spin. A cell counts as relaxed if no force is over 0.15 eV/Å. A learned potential proposes how the ions follow a strain or a field, and directions in which it slides are pinned. That can leave one cell's modulus a fifth too high. The moduli are Voigt's averages, an upper bound. Neighbours are counted within 1.32 times the cation's usual distance to its three nearest anions, and their means are over the cations. The mean bond length averages each kind of bond's median. The formation energy is from the elements' crystals and molecules, whose runs had their own cutoff and k-meshes, with no correction. The electrons' responses are plain r²SCAN's. ε∞ is from our DFT code, by perturbation theory on a 3×3×3 mesh, with the cells as VASP had relaxed them. The ions' part of κ is VASP's, with Born charges from a finite field at one k-point. The spectrum is VASP's, of independent electrons on a 3×3×3 mesh, with the empty bands raised by HSE06's shift. Tauc's line is fitted where α is 30,000 to 200,000 per cm, and no gap is given where it ends well below the cells' lowest transitions. The index is at 633 nm, from our DFT code's ε∞, with that spectrum's dispersion.", "check_against_measurements": {"summary": "Against measurements on dense films and bulk glasses of oxides and oxynitrides, this method's mean error, and its root-mean-square error in a change, were: density 1% low and 5% (45 cases); Young's modulus 18% low and 21% (29 cases); index 1% high and 3% (34 cases); dielectric constant κ 3% low and 37% (76 cases); Tauc gap 13% low and 23% (31 cases, and 1 with no value). Over amorphous materials of all sorts, they were 1% high and 2% for 50 bond lengths, and 1% high and 13% for 53 coordination numbers. No formation energy or thermal conductivity was compared. Those cases had ε∞ from VASP's finite field at one k-point, so the index and κ with our DFT code's ε∞ haven't been compared with measurements.", "properties": {"density": {"bar": "met", "least_change_taken_as_resolved": "12%"}, "Young's modulus": {"bar": "missed, with an error in a change of 21% (23% among films), against a bar of 11% and 64% for predicting no change", "least_change_taken_as_resolved": "26%"}, "refractive index": {"bar": "missed, with an error in a change of 4.1% among films, against a bar of 3.5% and 19% for predicting no change", "least_change_taken_as_resolved": "7%"}, "dielectric constant κ": {"bar": "missed, with an error in a change of 37% (45% among films), against a bar of 15% and 90% for predicting no change", "least_change_taken_as_resolved": "57%"}, "mean bond length": {"bar": "missed, with an error in a change of 2.7% among films, against a bar of 2% and 22% for predicting no change", "least_change_taken_as_resolved": "4%"}, "mean coordination number": {"bar": "missed, with an error in a change of 13% (15% among films), against a bar of 10% and 69% for predicting no change", "least_change_taken_as_resolved": "17%"}}}, "density_g_per_cm3": {"mean": 5.949, "standard_error": 0.019, "cells": 6}, "youngs_modulus_gpa": {"mean": 127.641, "standard_error": 5.829, "cells": 6}, "refractive_index": {"mean": 2.035, "standard_error": 0.003, "cells": 4}, "static_dielectric_constant": {"mean": 13.682, "standard_error": 0.343, "cells": 4}, "mean_coordination": {"mean": 5.166, "standard_error": 0.021, "cells": 6}, "mean_bond_length_angstrom": {"mean": 1.976, "standard_error": 0.003, "cells": 6}, "formation_energy_ev_per_atom": {"mean": -1.889, "standard_error": 0.006, "cells": 6}, "reuss_lower_bound_on_youngs_modulus_gpa": 119.9, "neighbours": {"Ga": {"O": {"number": 4.765, "median_distance_angstrom": 1.908}}, "O": {"Ga": {"number": 1.655, "median_distance_angstrom": 1.908}, "Sn": {"number": 1.376, "median_distance_angstrom": 2.059}}, "Sn": {"O": {"number": 5.747, "median_distance_angstrom": 2.059}}}, "notes_on_the_results": {"remarks": ["HSE06's highest filled and lowest empty levels at Γ, which may be a defect's, lie 2.67, 2.79, 2.79, 2.87 eV apart in the cells. It puts the six levels on each side of the gap 1.16 eV further apart, on average, than r²SCAN does.", "No Tauc gap is given, since the fitted line ends below the cells' lowest transitions.", "The cells' own indices are 2.031, 2.035, 2.044, 2.030, and those cells' mean density is 5.963 g/cm³."]}, "run_times": ["r²SCAN response to a field in our DFT code, 4 runs (100 to 103 atoms): 27 to 28 s each on one H100."]}